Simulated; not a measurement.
{"formula": "GaSn4", "space_group": "C2/m", "property": "Mössbauer parameters", "of": {"nucleus": "119Sn"}, "method": {"name": "r²SCAN", "program": "dft", "known_error": "In our tests its isomer shifts missed 27 measured ones by 0.12 mm/s on average, and its splittings were typically a quarter off, and too large for tin(II)."}, "notes": ["The parameters are for atoms at rest. Velocities are for the γ ray of 23.87 keV. The splitting has the sign of eQVzz, for the excited level's tabulated quadrupole moment Q of −132 mb (Stone, IAEA, INDC(NDS)-0833, 2021). A site's number counts its element's sites in the structure's order.", "The isomer shift is against CaSnO₃ or SnO₂, from the density at the nucleus by a straight line that is fitted to the measured shifts of 27 sites. How well it ranks similar crystals hasn't been tested.", "Spin–orbit coupling is left out, which can move the gradients at and beside Sn. In our tests it moved some heavy elements' by next to nothing, and Bi's in Bi₂Se₃ by over half.", "The remaining notes are on the crystal's structure and ground state.", "r²SCAN puts grey tin, the reference for Sn, about 0.1 eV per atom too far below white tin, the metal (against the real difference in Mehl et al., arXiv:2010.07168). So a metal's formation energy can be about 0.1 eV too high for each Sn atom, as our fit to measured intermetallics also finds, with a wide scatter. That changes its energy above the hull only where elemental Sn is a competing phase."], "caution": "The crystal's structure or ground state is in some doubt; see the notes after the results.", "values": {"sites": {"Sn1": {"isomer_shift_mm_per_s": 2.88, "quadrupole_splitting_mm_per_s": 0.2, "Vzz_1e21_V_per_m2": -2.3, "asymmetry": 0.37, "Vzz_axis": "towards a neighbouring Sn"}, "Sn2": {"isomer_shift_mm_per_s": 2.78, "quadrupole_splitting_mm_per_s": -0.38, "Vzz_1e21_V_per_m2": 4.21, "asymmetry": 0.73, "Vzz_axis": "at 63° to its shortest bond (to Sn)"}, "Sn3": {"isomer_shift_mm_per_s": 2.68, "quadrupole_splitting_mm_per_s": -0.28, "Vzz_1e21_V_per_m2": 3.15, "asymmetry": 0.7, "Vzz_axis": "at 73° to its shortest bond (to Ga)"}}, "mean_isomer_shift_mm_per_s": 2.76}, "structure": {"cell": {"a": 9.032, "b": 8.463, "c": 8.233, "beta": 124.34}, "sites": [["Ga", "4g", 0, 0.1611, 0], ["Sn", "4i", 0.206, 0, 0.4293], ["Sn", "4i", 0.2965, 0, 0.8645], ["Sn", "8j", 0.0734, 0.3067, 0.7219]], "relaxed_in": "r²SCAN", "starting_structure": "a calculated one from the Alexandria database"}, "ground_state": {"method": "r²SCAN", "program": "dft", "energy_above_hull_meV_per_atom": 227, "magnetic_order": "none"}, "notes_on_the_results": {"notes": ["At Sn1, a coarser mesh of k-points changes the quadrupole splitting by 0.02 mm/s.", "At Sn2, a coarser mesh of k-points changes the quadrupole splitting by 0.03 mm/s.", "At Sn3, a coarser mesh of k-points changes the quadrupole splitting by 0.02 mm/s.", "By Löwdin's projections, Sn1's valence shell holds 1.66 s and 2.23 p electrons, of which the p orbital along the axis of Vzz holds 0.76 electrons, and the two across it 0.74 each on average; Sn2's valence shell holds 1.61 s and 2.27 p electrons, of which the p orbital along the axis of Vzz holds 0.73 electrons, and the two across it 0.77 each on average; Sn3's valence shell holds 1.57 s and 2.35 p electrons, of which the p orbital along the axis of Vzz holds 0.77 electrons, and the two across it 0.79 each on average. These counts move charge from anions to cations, so they compare only between sites with like neighbours, and to about 0.03 electron. In our tests an imbalance of under 0.2 electron followed the gradient poorly. In a few test crystals an s electron was worth about +3.6 mm/s of shift, and a p electron −0.4.", "The remaining notes are on the crystal's structure and ground state.", "Started from a learned potential's guess instead, DFT relaxes the crystal into another form, with space group C2/m and 26.23 Å³ per atom, which is 17 meV per atom lower, and which the energy above the hull doesn't count."]}, "run_times": {"this_property": ["r²SCAN single point with electric field gradients, 2 runs (10 atoms): 20 s (768 k-points) and 38 s (1,690 k-points) on 16 vCPUs (AMD EPYC).", "r²SCAN single point (10 atoms, 360 k-points): 18 s on 16 vCPUs (AMD EPYC).", "Together these used 20 vCPU-minutes."]}}